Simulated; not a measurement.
{"formula": "As2O3", "space_group": "P2_1/c", "property": "electronic permittivity and Born charges", "method": {"name": "HSE06 perturbation theory, with the ions held, on the structure from r²SCAN+rVV10", "program": "dft", "known_error": "In our tests of HSE06 on 19 crystals without moments, the electronic permittivity was typically 2% from the measured one, and at worst 35% too low."}, "notes": ["Those differ slightly, which adds to the error of any difference between the runs, and can by itself fail a check.", "The indices and the reflectance, at normal incidence, hold well below the gap and above the vibrations, and the polarisability is by Clausius and Mossotti's relation. A single permittivity is a mean over directions, and the single index and the reflectance follow from the mean electronic permittivity. The principal indices are listed lowest first, and the birefringence is their spread.", "Tensors have x along a and y in the plane of a and b, and a Born tensor is that of the atom at its site's listed position, with a row for each direction of the field. An element's sites are numbered in the structure's order.", "The structure's stability wasn't tested in HSE06.", "The remaining notes are on the crystal's structure and ground state.", "A real form can lie above another if it is made at high pressure or temperature. DFT can also misrank two forms, as r²SCAN puts rutile above anatase, and hcp Co above bcc.", "The gap in r²SCAN+rVV10 is typically 20 to 30% too narrow, by our tests."], "caution": "Some of these results are doubtful; see the notes after them.", "structure": {"cell": {"a": 8.027, "b": 4.553, "c": 10.67, "beta": 124.91}, "sites": [["As", "4e", 0.0542, 0.2282, 0.3755], ["As", "4e", 0.4208, 0.673, 0.3057], ["O", "4e", 0.0958, 0.611, 0.8145], ["O", "4e", 0.1675, 0.6377, 0.1314], ["O", "4e", 0.4606, 0.0525, 0.2865]], "relaxed_in": "r²SCAN+rVV10", "starting_structure": "a measured one from the Crystallography Open Database"}, "values": {"electronic_permittivity": 3.53, "refractive_index": 1.88, "principal_refractive_indices": [1.768, 1.917, 1.946], "birefringence": 0.177, "reflectance_below_the_gap": 0.093, "electronic_polarisability_Å3_per_formula_unit": 8.73, "electronic_permittivity_tensor": [[3.76, 0, 0.14], [0, 3.68, 0], [0.14, 0, 3.16]], "born_charges_e": [{"site": "As1", "mean": 2.95, "tensor": [[3.08, -0.19, -0.52], [-0.54, 3.25, -0.56], [-0.26, 0.1, 2.52]]}, {"site": "As2", "mean": 2.98, "tensor": [[3.42, 0.54, 0.73], [-0.43, 3.33, 0.36], [0.35, 0.03, 2.19]]}, {"site": "O1", "mean": -1.96, "tensor": [[-1.29, -0.93, 0.69], [-0.55, -2.71, 1.67], [0.13, 0.71, -1.87]]}, {"site": "O2", "mean": -2.0, "tensor": [[-3.16, 0.38, -1.64], [0.01, -0.93, -0.3], [-0.42, -0.13, -1.93]]}, {"site": "O3", "mean": -1.97, "tensor": [[-2.05, -1.01, 0.74], [-1.26, -2.95, 0.84], [0.2, 0.09, -0.91]]}]}, "measured": ["Measured: refractive index 1.92 (claudetite, at 589 nm, anisotropic crystal).", "Measured: refractive index 1.92 (claudetite).", "Measured: size of the birefringence 0.14 (claudetite, greatest minus least index)."], "ground_state": {"method": "r²SCAN+rVV10", "program": "dft", "energy_above_hull_meV_per_atom": 7, "magnetic_order": "none"}, "notes_on_the_results": {"notes": ["The field's k-mesh was a little too coarse. So HSE06's response is corrected by two thirds of the change that r²SCAN shows from that mesh to a converged one, since HSE06's electronic permittivity changed by about that share in our tests. Uncorrected, the mean electronic permittivity is 3.49.", "Light that passes straight through the layers has indices of 1.917 and 1.937, which differ by 0.019.", "The remaining notes are on the crystal's structure and ground state.", "The crystal lies 7 meV per atom above another structure of this formula, a measured one (COD 9009693) in space group P2_1/c too but with its atoms arranged differently."]}, "run_times": {"this_property": ["HSE06 single point (20 atoms, 8 k-points): 12 s on 16 vCPUs (AMD EPYC).", "HSE06 DFPT permittivity and Born charges with their ground state (20 atoms, 8 k-points): 8.4 min on 16 vCPUs (AMD EPYC).", "r²SCAN DFPT permittivity and Born charges with their ground state (20 atoms, 8 k-points): 39 s on 16 vCPUs (AMD EPYC).", "r²SCAN DFPT permittivity and Born charges with their ground state (20 atoms, 32 k-points, further k-points of its own for the field's response): 3 s on one H100 GPU.", "Together these used 2.5 vCPU-hours and 3 s of an H100."]}}